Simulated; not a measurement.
{"formula": "SrInAlS4", "space_group": "Cmcm", "property": "dielectric response", "method": {"name": "r²SCAN perturbation theory for the field, and r²SCAN+rVV10 finite displacements for the vibrations, at 0 K", "program": "dft", "known_error": "In our tests against measurements, in r²SCAN, electronic permittivities of main-group and closed-shell compounds were typically 4% too high (65 crystals), and static ones under 20 were 4% off (85, mostly measured at room temperature)."}, "notes": ["The indices and the reflectance, at normal incidence, hold well below the gap and above the vibrations, and the polarisability is by Clausius and Mossotti's relation. A single permittivity is a mean over directions, and the single index and the reflectance follow from the mean electronic permittivity. The principal indices are listed lowest first, and the birefringence is their spread.", "Tensors have x along a and y in the plane of a and b, and a Born tensor is that of the atom at its site's listed position, with a row for each direction of the field. An element's sites are numbered in the structure's order.", "The listed frequencies are harmonic, at Γ and transverse, with each degenerate set given once. Stability away from Γ wasn't calculated.", "The remaining notes are on the crystal's structure and ground state.", "The gap in r²SCAN+rVV10 is typically 20 to 30% too narrow, by our tests."], "structure": {"cell": {"a": 7.829, "b": 11.825, "c": 7.798}, "sites": [["Sr", "4a", 0, 0, 0], ["In", "4c", 0, 0.3578, 0.25], ["Al", "4c", 0, 0.6383, 0.25], ["S", "8f", 0, 0.2486, 0.518], ["S", "8g", 0.2196, 0.5122, 0.25]], "relaxed_in": "r²SCAN+rVV10", "starting_structure": "a calculated one from the Alexandria database"}, "values": {"static_permittivity": 9.28, "electronic_permittivity": 4.46, "ionic_permittivity": 4.82, "refractive_index": 2.11, "principal_refractive_indices": [2.031, 2.121, 2.179], "birefringence": 0.148, "reflectance_below_the_gap": 0.128, "electronic_polarisability_Å3_per_formula_unit": 23.1, "static_permittivity_tensor": [[11.9, 0, 0], [0, 7.8, 0], [0, 0, 8.16]], "electronic_permittivity_tensor": [[4.13, 0, 0], [0, 4.5, 0], [0, 0, 4.75]], "born_charges_e": [{"site": "Sr", "mean": 2.69, "tensor": [[3.12, 0, 0], [0, 2.81, -0.2], [0, 0.11, 2.14]]}, {"site": "In", "mean": 2.7, "tensor": [[2.17, 0, 0], [0, 2.76, 0], [0, 0, 3.17]]}, {"site": "Al", "mean": 2.47, "tensor": [[1.84, 0, 0], [0, 2.57, 0], [0, 0, 3.0]]}, {"site": "S1", "mean": -1.95, "tensor": [[-0.89, 0, 0], [0, -2.21, -0.1], [0, -0.16, -2.75]]}, {"site": "S2", "mean": -1.98, "tensor": [[-2.67, 0, 0], [0.08, -1.86, 0], [0, 0, -1.4]]}], "infrared_active_frequencies_cm-1": [64, 64, 89, 106, 126, 147, 182, 195, 198, 221, 261, 301, 307, 323, 364, 401, 418, 463], "permittivity_that_each_adds": [1.83, 0.02, 0.0, 0.12, 0.18, 0.21, 0.56, 0.25, 0.19, 0.01, 0.18, 0.21, 0.01, 0.27, 0.0, 0.26, 0.34, 0.18], "other_optical_frequencies_cm-1": [24, 38, 58, 81, 84, 113, 125, 155, 163, 175, 187, 212, 238, 265, 286, 301, 324, 369, 399, 427, 458], "highest_polar_longitudinal_frequency_cm-1": 496}, "ground_state": {"method": "r²SCAN+rVV10", "program": "dft", "energy_above_hull_meV_per_atom": 97, "magnetic_order": "none"}, "notes_on_the_results": {"notes": ["Of the 4.82 that the ions add to the mean permittivity, 1.83 comes from the vibration at 64 cm⁻¹ (kinetic energy 74% S and 18% In) and 0.56 from that at 182 cm⁻¹ (58% S and 31% Sr). The polar vibrations' mean frequency, weighted by what each adds and taken over inverse squares, is 96 cm⁻¹.", "The lowest optical vibration's kinetic energy is 76% S and 24% Sr, and the highest one's 64% Al and 36% S.", "The structure's symmetry forbids piezoelectricity."]}, "run_times": {"this_property": ["r²SCAN+rVV10 finite-difference Γ-point phonons with their ground state (14 atoms, 48 k-points): 74 s on 16 vCPUs (Intel Xeon).", "r²SCAN DFPT permittivity and Born charges with their ground state (14 atoms, 48 k-points, further k-points of its own for the field's response): 37 s on 16 vCPUs (Intel Xeon).", "Together these used 30 vCPU-minutes."]}}